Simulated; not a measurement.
{"formula": "CaY5Au6", "space_group": "Cmmm", "property": "optical response and colour of a metal", "method": {"name": "r²SCAN", "program": "dft", "known_error": "In our tests on 21 metals, its reflectance near 633 nm missed the measured one by 4 percentage points in the median, but by 19 to 28 in copper, TiN and AuAl₂, and in an earlier test by 38 in VN."}, "notes": ["The spectrum is that of independent particles, without local fields or spin–orbit coupling. The free electrons' damping isn't calculated, but taken as 0.1 eV. The transitions between bands are smeared by 0.1 eV, and their lifetimes, which would smooth peaks and dips, are left out.", "A reflectance is a flat surface's at normal incidence, and the colour is that of its mirror reflection in daylight. They and ε are means over polarisations. The film is free-standing and has that mean ε, and the sunlight is AM1.5G. The sphere is far smaller than the wavelength, and a value for a range is a mean over photon energy. The dip is the lowest clear local minimum from 390 to 750 nm, and its place is only rough.", "r²SCAN puts the filled d bands of Au too high, so any transitions from them begin too low, in a true metal by some tenths of an eV.", "The lowest plasmon is taken as the first energy at which ε₁ rises through zero with an ε₂ under 2, or under 5 if that zero is sharp. The strongest peak of energy loss can lie far higher. Over 8 eV ε₁ often grazes zero, so the plasmon can be many eV wide, and another zero could have counted. Its energy hasn't been tested against measurement."], "structure": {"cell": {"a": 5.064, "b": 15.2, "c": 7.197}, "sites": [["Ca", "2a", 0, 0, 0], ["Y", "2d", 0, 0, 0.5], ["Y", "4i", 0, 0.3359, 0], ["Y", "4j", 0, 0.3339, 0.5], ["Au", "4l", 0, 0.5, 0.2626], ["Au", "8n", 0, 0.1719, 0.2522]], "relaxed_in": "r²SCAN", "starting_structure": "a calculated one from the Alexandria database"}, "values": {"unscreened_plasma_energy_of_free_electrons_eV": 4.79, "least_unscreened_plasma_energy_over_polarisations_eV": 4.52, "polarisation_of_plasmon_and_onset": "along c", "lowest_plasmon_eV": 11.09, "interband_onset_eV": null, "reflectance_percent": {"450 nm": 28, "550 nm": 39, "633 nm": 55, "650 nm": 59}, "permittivity_at_633_nm": {"ε1": -4.3, "ε2": 5.5}, "dip_in_reflectance": {"wavelength_nm": 450, "reflectance_percent": 28}, "interband_ε2": {"0.5 eV": 73, "0.75 eV": 44, "1 eV": 20, "1.25 eV": 10, "1.5 eV": 6.1, "2 eV": 5.2, "3 eV": 7.1, "5 eV": 6.6}, "plasmonic_quality_−ε1/ε2_at_633_nm": 0.79, "colour_CIELAB": {"L*": 70, "a*": 9, "b*": 15, "C*": 18}, "sunlight_absorbed_by_an_opaque_piece_percent": 36, "daylight_through_a_10_nm_film_percent": 56, "width_of_hyperbolic_range_eV": 0.0, "absorption_of_a_small_sphere_in_water_um2_per_um3": {"400 to 700 nm": 32, "700 to 1350 nm": 5.9}, "mean_interband_ε2_from_800_to_2500_nm": 27}, "ground_state": {"method": "r²SCAN", "program": "dft", "energy_above_hull_meV_per_atom": 35, "magnetic_order": "none"}, "notes_on_the_results": {"notes": ["The free electrons' plasma energy is 4.79 eV (4.8 along a, 4.5 along b and 5.1 along c). The plasmon is given for light polarised along c, where the crystal conducts best. That polarisation's ε₁ first rises through zero at 2.47 eV, but with an ε₂ of 5.6 that is too damped to count as a plasmon. The lowest zero that is sharp, or has little loss, is the plasmon at 11.09 eV.", "Up to 8 eV, the mean ε₂ of the transitions between bands has a local peak of 8.0 at 3.6 eV. For light polarised along c, the ε₂ of the transitions between bands is already over 1 at 0.3 eV, the lowest energy that is looked at, so no onset is given. A clear window, in which it stays under 1 just above the plasmon, is looked for only where the plasmon lies under 5 eV.", "At 633 nm, depending on the polarisation, it reflects 53% along a, 57% along b and 55% along c, a contrast of 4 points.", "Between 0.5 and 5 eV, a small sphere of it in water absorbs with its most prominent peak at 2.08 eV, where its cross-section for each volume is 40 μm² per μm³ and ε is −3.3 + 5.4i for the polarisation that absorbs most. By 5 eV that cross-section has risen further, to 57. The sphere's plasmon needs ε₁ near −3.5 and a small ε₂.", "From 6.20 eV to 6.29 eV, ε₁ is negative for one polarisation and positive for another. But to count as hyperbolic it has to be larger in size than ε₂ in both, and no such range is 0.05 eV wide. Within that stretch it comes nearest at 6.25 eV, where ε is 0.20 + 6.9i along a, −0.06 + 6.6i along b and −0.22 + 6.8i along c."]}, "run_times": {"this_property": ["r²SCAN single point with independent-particle optics (12 atoms, 216 k-points, 108-point k-mesh for the optics, 199 bands, k·p interpolation between the k-points): 2.2 min on 4 vCPUs (AMD EPYC)."]}}